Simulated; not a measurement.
{"formula": "LaCo2Ge2", "space_group": "P4/nmm", "property": "a calculation that gave no result", "of": {"calculation": "magnetocrystalline anisotropy", "settings": {"functional": "r2SCAN", "self-consistent": false}}, "method": {"name": "magnetocrystalline anisotropy, for the crystal as relaxed in r²SCAN", "program": "dft"}, "notes": ["The remaining notes are on the crystal's structure and ground state.", "r²SCAN puts the magnetic metals Cr, Fe and Co too low in energy beside many of their compounds, so one that has been made can seem unstable, most of all where that element is among its competing phases.", "r²SCAN can give a metal moments that are too large, or that the real one lacks, and can choose the wrong order."], "caution": "The crystal's structure or ground state is in some doubt; see the notes after the results.", "structure": {"origin_choice": 2, "cell": {"a": 4.181, "c": 9.794}, "sites": [["La", "2c", 0.25, 0.25, 0.2535], ["Co", "2a", 0.75, 0.25, 0], ["Co", "2c", 0.25, 0.25, 0.6211], ["Ge", "2b", 0.75, 0.25, 0.5], ["Ge", "2c", 0.25, 0.25, 0.8694]], "relaxed_in": "r²SCAN", "starting_structure": "a calculated one from the Alexandria database"}, "ground_state": {"method": "r²SCAN", "program": "dft", "energy_above_hull_meV_per_atom": 78, "magnetic_order": "antiferromagnetic"}, "notes_on_the_results": {"notes": ["The anisotropy is not settled, since the spins' response to spin–orbit coupling comes out unstable. An unstable response may be the method's fault, or the calculated collinear order may be no minimum.", "The remaining notes are on the crystal's structure and ground state.", "The crystal lies 78 meV per atom above another structure of this formula, one from the Materials Project in space group I4/mmm.", "In its magnetic order, a distortion strains the crystal by up to 0.5%, which is averaged out in the structure that is given."]}, "run_times": {"this_calculation": ["r²SCAN single point with force-theorem magnetic anisotropy, stopped by an error, 3 runs (20 atoms, 128 k-points, spin-polarised): 2.1 to 6.7 min each on 16 vCPUs, summing to 11 min."]}}